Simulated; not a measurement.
{"formula": "Ca2AgGa7", "space_group": "P-4m2", "property": "electric field gradients and quadrupole couplings", "method": {"name": "r²SCAN", "program": "dft", "known_error": "In our tests on 74 crystals, 83 quadrupole couplings of various elements lay typically 10% from the measured ones, and within 25% four times in five, though small ones can be far off."}, "notes": ["The gradients are for atoms at rest. Vzz is the tensor's principal value of largest size. A coupling is the size of eQVzz/h, for the isotope's tabulated quadrupole moment Q (Stone, IAEA, INDC(NDS)-0833, 2021). A site's number counts its element's sites in the structure's order."], "caution": "Some of these results are doubtful; see the notes after them.", "structure": {"cell": {"a": 4.254, "c": 10.939}, "sites": [["Ca", "2g", 0, 0.5, 0.2491], ["Ag", "1a", 0, 0, 0], ["Ga", "1b", 0.5, 0.5, 0], ["Ga", "1c", 0.5, 0.5, 0.5], ["Ga", "1d", 0, 0, 0.5], ["Ga", "2g", 0, 0.5, 0.6368], ["Ga", "2g", 0, 0.5, 0.8619]], "relaxed_in": "r²SCAN", "starting_structure": "a calculated one from the Materials Project"}, "values": {"sites": {"Ca": {"Vzz_1e21_V_per_m2": 0.87, "asymmetry": 0.96, "isotope": "43Ca", "quadrupole_coupling_size_MHz": 0.855, "highest_NQR_line_MHz": 0.165}, "Ag": {"Vzz_1e21_V_per_m2": -5.06, "asymmetry": 0.0}, "Ga1": {"Vzz_1e21_V_per_m2": -4.0, "asymmetry": 0.0, "Vzz_axis": "along c", "isotope": "69Ga", "quadrupole_coupling_size_MHz": 16.5, "highest_NQR_line_MHz": 8.26}, "Ga2": {"Vzz_1e21_V_per_m2": -5.36, "asymmetry": 0.0, "Vzz_axis": "along c", "isotope": "69Ga", "quadrupole_coupling_size_MHz": 22.2, "highest_NQR_line_MHz": 11.1}, "Ga3": {"Vzz_1e21_V_per_m2": -5.75, "asymmetry": 0.0, "Vzz_axis": "along c", "isotope": "69Ga", "quadrupole_coupling_size_MHz": 23.8, "highest_NQR_line_MHz": 11.9}, "Ga4": {"Vzz_1e21_V_per_m2": -3.23, "asymmetry": 0.18, "Vzz_axis": "along c (towards a neighbouring Ga)", "isotope": "69Ga", "quadrupole_coupling_size_MHz": 13.4, "highest_NQR_line_MHz": 6.71}, "Ga5": {"Vzz_1e21_V_per_m2": 1.55, "asymmetry": 0.95, "Vzz_axis": "at right angles to c", "isotope": "69Ga", "quadrupole_coupling_size_MHz": 6.41, "highest_NQR_line_MHz": 3.66}}}, "ground_state": {"method": "r²SCAN", "program": "dft", "energy_above_hull_meV_per_atom": 0, "magnetic_order": "none"}, "notes_on_the_results": {"notes": ["By Löwdin's projections, Ga1's p orbital along the axis of Vzz holds 0.81 electrons, and the two across it 0.75 each on average; Ga2's p orbital along the axis of Vzz holds 0.79 electrons, and the two across it 0.63 each on average; Ga3's p orbital along the axis of Vzz holds 0.79 electrons, and the two across it 0.62 each on average. These counts move charge from anions to cations, so they compare only between sites with like neighbours, and to about 0.03 electron. In our tests an imbalance of under 0.2 electron followed the gradient poorly.", "At Ca and Ag, a coarser mesh of k-points may change the gradient by up to a quarter, or by 0.04 × 10²¹ V/m² where it is small.", "Where the asymmetry is near 1, Vzz's sign and axis say little."]}, "run_times": {"this_property": ["r²SCAN single point with electric field gradients, 2 runs (10 atoms): 18 s (968 k-points) and 26 s (1,960 k-points) on 16 vCPUs (AMD EPYC).", "r²SCAN single point (10 atoms, 432 k-points): 36 s on 4 vCPUs (AMD EPYC).", "Together these used 14 vCPU-minutes."]}}